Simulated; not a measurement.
{"material": "HfSn on InAs(110)", "family": "metallic compounds on III–V and II–VI semiconductors", "design": {"semiconductor": "InAs", "face": "(110)", "contact": "HfSn"}, "name": "HfSn on InAs(110)", "semiconductor": "InAs", "semiconductor_face": "(110)", "contact": "HfSn", "contact_structure": "relaxed from COD 2310242", "contact_space_group": "P2_13", "spin": "none, so any magnetic order is left out", "terminating_element": null, "segregated_element": null, "method": "Periodic cells of alternating semiconductor and contact, each with two interfaces and its own orientation of the contact, which takes the strain. The learned potential PET-MAD chose each cell's endings and arrangement. Our DFT code then relaxed all but the semiconductor's middle in r²SCAN (PAW, 480 eV). A barrier joins r²SCAN's Fermi level to the bulk's HSE06 band edges through the electrostatic potential in that middle, with spin–orbit coupling in the valence edge. It and the interface energy are means of the cell's two interfaces. The interface energy is against the bulk semiconductor and the strained contact, whose strain energy is the learned potential's, at the chemical potentials given, which are in the middle of any range that is left free, and against the pure element for any added atoms. That with no reservoir has each cell at the potentials that favour it least, of those that the two crystals allow. A relaxation has settled once its forces are under 0.12 eV/Å and the next step promises under 0.03 eV, or once they are under 0.35 eV/Å and two steps have gained under 0.03 eV.", "check_against_measurements": {"summary": "This method failed its comparison with measurements on such contacts. Against 47 published barriers of cleanly laid contacts on III–V crystals, nearly all pure metals and two on an antimony-covered face, it was 0.30 eV off (root mean square), and 0.19 eV too low on average. The difference between two contacts on one crystal was 0.22 eV off, which is worse than the 0.17 eV of predicting none, though the difference between two semiconductors under one metal did beat that. These compounds, the ordered alloys and interface energies are unchecked. So these values are this method's, and aren't known to be a real contact's.", "properties": {}}, "notes": ["arsenic's chemical potential is against its layers as r²SCAN relaxed them, which lie much further apart than in grey arsenic", "every interface is clean and at 0 K; the search lets the outer 3 to 4 Å of each crystal mix, which for a reactive metal can take up most or all of the contact, as that may be only 11 Å thick", "the search is short and can miss the lowest arrangement, and the barriers have no image lowering or band bending", "the k-mesh is shifted to leave out the zone's centre, so states at a band's very edge aren't sampled; a negative barrier means that the Fermi level lies in the band, and its size is rough", "VASP supplied the band edges' small steps from the k-mesh to the true extrema, and the spin–orbit shift"], "caution": "Some of these results are doubtful; see the notes after them.", "electron_barrier_eV": -0.57, "hole_barrier_eV": 0.82, "hse06_band_gap_eV": 0.25, "interface_energy_J_per_m2": 0.22, "interface_energy_with_no_reservoir_J_per_m2": 0.66, "values_are": "means over the cells", "cells_without_a_result": 0, "barrier_standard_error_eV": 0.1, "barrier_standard_error_is": "from the 0.14 eV by which such a contact's cells usually scatter", "chemical_potentials_against_the_elements_eV": {"In": -0.39, "As": -0.39, "Hf": -0.36, "Sn": -0.36}, "cells": [{"contact_face": "(110)", "contact_strains_percent": [-6.3, -6.3], "area_angstrom2": 79.1, "formula": "As37Hf36In35Sn24", "electron_barrier_eV": -0.59, "hole_barrier_eV": 0.84, "interface_energy_J_per_m2": 0.15, "depth_of_the_deepest_atom_whose_bonding_differs_from_the_bulks_angstrom": 4.4, "k_mesh": [4, 4, 1], "largest_force_eV_per_angstrom": 0.098, "relaxation_settled": true, "thickest_mixed_layer_angstrom": 2.2, "contact_atoms": 60, "contact_atoms_over_3.6_angstrom_from_the_semiconductors": 34, "structure_from_the_learned_potential": {"lattice_angstrom": [[4.319, 6.108, 0.0], [-8.638, 6.108, 0.0], [3.098, -0.532, 40.96]], "species": ["Sn", "Sn", "Sn", "Sn", "Sn", "Sn", "Hf", "Hf", "Hf", "Hf", "Hf", "Hf", "Hf", "As", "Hf", "In", "As", "As", "As", "As", "Hf", "Hf", "In", "In", "In", "In", "In", "In", "As", "As", "As", "In", "As", "In", "As", "In", "As", "In", "As", "In", "As", "In", "As", "In", "As", "In", "As", "In", "As", "In", "As", "In", "As", "In", "As", "In", "As", "In", "As", "In", "As", "In", "As", "In", "As", "In", "As", "In", "In", "As", "As", "In", "As", "In", "As", "As", "In", "As", "In", "In", "In", "As", "Hf", "Hf", "In", "As", "As", "As", "In", "Hf", "As", "Hf", "Hf", "Hf", "Hf", "Hf", "Hf", "Hf", "Sn", "Sn", "Sn", "Sn", "Sn", "Sn", "Sn", "Sn", "Hf", "Hf", "Hf", "Hf", "Hf", "Hf", "Hf", "Hf", "Sn", "Sn", "Sn", "Sn", "Sn", "Sn", "Sn", "Sn", "Hf", "Hf", "Hf", "Hf", "Hf", "Hf", "Hf", "Hf", "Sn", "Sn"], "cartesian_positions_angstrom": [[-2.897, 2.657, -15.11], [-7.283, 5.434, -15.106], [2.523, 5.33, -14.754], [-1.906, 8.523, -14.705], [0.03, 3.536, -14.258], [-4.33, 6.369, -14.014], [0.022, 6.46, -13.824], [-4.469, 9.282, -13.588], [-7.035, 7.47, -12.955], [-1.508, 1.513, -12.837], [-2.288, 4.643, -12.608], [-6.08, 4.453, -12.442], [1.729, 4.396, -11.973], [-4.303, 11.588, -11.873], [-2.51, 7.547, -11.859], [0.335, 8.622, -11.362], [-5.13, 8.365, -11.15], [-0.342, 5.969, -11.117], [0.12, 2.304, -10.732], [-4.146, 5.497, -10.634], [-6.705, 6.454, -9.976], [2.408, 6.606, -9.946], [-2.396, 9.575, -9.545], [-1.76, 3.937, -9.27], [2.232, 3.748, -9.07], [-4.348, 11.883, -7.714], [-0.088, 5.938, -7.718], [-4.225, 6.041, -7.675], [-2.146, 7.693, -7.648], [2.097, 7.686, -7.61], [-6.489, 7.598, -7.556], [-2.16, 9.162, -5.399], [-4.319, 4.581, -5.399], [-6.478, 9.162, -5.399], [-4.319, 10.689, -5.399], [-2.16, 3.054, -5.399], [0.0, 4.581, -5.399], [-4.319, 6.108, -3.239], [-2.16, 7.635, -3.239], [-8.638, 6.108, -3.239], [-6.478, 7.635, -3.239], [0.0, 6.108, -3.239], [-2.16, 1.527, -3.239], [-2.16, 9.162, -1.08], [-4.319, 4.581, -1.08], [-6.478, 9.162, -1.08], [-4.319, 10.689, -1.08], [-2.16, 3.054, -1.08], [0.0, 4.581, -1.08], [-4.319, 6.108, 1.08], [-2.16, 7.635, 1.08], [-8.638, 6.108, 1.08], [-6.478, 7.635, 1.08], [0.0, 6.108, 1.08], [-2.16, 1.527, 1.08], [-2.16, 9.162, 3.239], [-4.319, 4.581, 3.239], [-6.478, 9.162, 3.239], [-4.319, 10.689, 3.239], [-2.16, 3.054, 3.239], [0.0, 4.581, 3.239], [-4.319, 6.108, 5.399], [-2.16, 7.635, 5.399], [-8.638, 6.108, 5.399], [-6.478, 7.635, 5.399], [0.0, 6.108, 5.399], [-2.16, 1.527, 5.399], [2.08, 3.177, 7.429], [-2.139, 9.195, 7.465], [-4.278, 4.546, 7.532], [-4.319, 10.692, 7.559], [-2.124, 2.981, 7.627], [-0.061, 4.652, 7.692], [-4.226, 6.259, 9.491], [-2.06, 7.707, 9.61], [-6.481, 7.74, 9.653], [-4.342, 12.118, 9.759], [2.09, 7.646, 9.94], [-0.075, 5.939, 10.095], [-2.54, 9.646, 11.312], [-5.678, 9.915, 11.311], [-4.418, 4.851, 11.833], [-6.514, 6.554, 12.001], [-1.177, 1.152, 12.334], [-0.97, 4.414, 12.485], [-1.87, 8.038, 13.399], [1.708, 5.218, 13.468], [-5.159, 8.2, 13.488], [-3.422, 2.785, 13.556], [-3.536, 5.943, 14.124], [-7.908, 6.004, 14.175], [0.815, 2.712, 14.271], [-1.733, 10.256, 14.902], [-0.44, 6.478, 14.927], [-4.958, 10.084, 15.298], [2.761, 6.884, 15.381], [-1.662, 3.875, 15.774], [-5.867, 7.061, 15.929], [-3.026, 7.895, 16.411], [1.153, 4.685, 16.615], [-4.16, 4.942, 17.069], [0.215, 1.959, 17.272], [-3.133, 11.066, 17.499], [1.0, 7.914, 17.365], [-5.443, 9.0, 18.168], [-1.276, 5.881, 18.062], [2.915, 5.873, 18.614], [-1.443, 8.867, 18.656], [-3.793, 6.908, 19.424], [0.549, 3.934, 19.508], [-7.044, 6.981, 19.627], [-2.793, 3.812, 19.504], [-3.746, 10.136, 20.351], [0.538, 7.055, 20.262], [-5.271, 4.8, 20.794], [-0.962, 1.793, 20.83], [2.335, 5.064, 21.535], [-2.04, 7.997, 21.516], [-5.267, 7.953, 21.869], [-1.057, 4.939, 21.774], [-7.664, 6.008, 22.502], [-3.406, 2.879, 22.482], [0.806, 2.843, 22.952], [-3.588, 5.777, 23.004], [-1.674, 9.99, 23.739], [2.721, 7.062, 23.828], [-4.894, 10.07, 23.911], [-0.605, 6.945, 23.943], [-5.93, 7.041, 24.715], [-1.6, 4.044, 24.607], [-3.11, 7.836, 25.138], [1.21, 4.928, 25.16]]}, "structure_relaxed_in_r2scan": {"lattice_angstrom": [[4.319, 6.108, 0.0], [-8.638, 6.108, 0.0], [3.031, -0.569, 40.965]], "species": ["Sn", "Sn", "Sn", "Sn", "Sn", "Sn", "Hf", "Hf", "Hf", "Hf", "Hf", "Hf", "Hf", "As", "Hf", "In", "As", "As", "As", "As", "Hf", "Hf", "In", "In", "In", "In", "In", "In", "As", "As", "As", "In", "As", "In", "As", "In", "As", "In", "As", "In", "As", "In", "As", "In", "As", "In", "As", "In", "As", "In", "As", "In", "As", "In", "As", "In", "As", "In", "As", "In", "As", "In", "As", "In", "As", "In", "As", "In", "In", "As", "As", "In", "As", "In", "As", "As", "In", "As", "In", "In", "In", "As", "Hf", "Hf", "In", "As", "As", "As", "In", "Hf", "As", "Hf", "Hf", "Hf", "Hf", "Hf", "Hf", "Hf", "Sn", "Sn", "Sn", "Sn", "Sn", "Sn", "Sn", "Sn", "Hf", "Hf", "Hf", "Hf", "Hf", "Hf", "Hf", "Hf", "Sn", "Sn", "Sn", "Sn", "Sn", "Sn", "Sn", "Sn", "Hf", "Hf", "Hf", "Hf", "Hf", "Hf", "Hf", "Hf", "Sn", "Sn"], "cartesian_positions_angstrom": [[-2.863, 2.639, -15.079], [-7.234, 5.44, -15.111], [2.552, 5.345, -14.767], [-1.859, 8.521, -14.699], [0.052, 3.534, -14.21], [-4.285, 6.375, -13.972], [0.066, 6.463, -13.766], [-4.432, 9.31, -13.571], [-6.991, 7.465, -12.95], [-1.464, 1.508, -12.802], [-2.272, 4.661, -12.556], [-6.037, 4.442, -12.432], [1.763, 4.424, -11.959], [-4.242, 11.542, -11.836], [-2.455, 7.602, -11.834], [0.38, 8.605, -11.357], [-5.098, 8.357, -11.141], [-0.352, 5.952, -11.055], [0.18, 2.315, -10.706], [-4.146, 5.554, -10.706], [-6.691, 6.436, -9.954], [2.53, 6.583, -9.964], [-2.25, 9.649, -9.435], [-1.832, 3.872, -9.318], [2.221, 3.726, -9.05], [-4.354, 11.906, -7.709], [-0.202, 5.928, -7.755], [-4.339, 5.958, -7.748], [-2.252, 7.679, -7.625], [2.025, 7.676, -7.625], [-6.503, 7.638, -7.525], [-2.16, 9.162, -5.399], [-4.319, 4.581, -5.399], [-6.478, 9.162, -5.399], [-4.319, 10.689, -5.399], [-2.16, 3.054, -5.399], [0.0, 4.581, -5.399], [-4.319, 6.108, -3.239], [-2.16, 7.635, -3.239], [-8.638, 6.108, -3.239], [-6.478, 7.635, -3.239], [0.0, 6.108, -3.239], [-2.16, 1.527, -3.239], [-2.16, 9.162, -1.08], [-4.319, 4.581, -1.08], [-6.478, 9.162, -1.08], [-4.319, 10.689, -1.08], [-2.16, 3.054, -1.08], [0.0, 4.581, -1.08], [-4.319, 6.108, 1.08], [-2.16, 7.635, 1.08], [-8.638, 6.108, 1.08], [-6.478, 7.635, 1.08], [0.0, 6.108, 1.08], [-2.16, 1.527, 1.08], [-2.16, 9.162, 3.239], [-4.319, 4.581, 3.239], [-6.478, 9.162, 3.239], [-4.319, 10.689, 3.239], [-2.16, 3.054, 3.239], [0.0, 4.581, 3.239], [-4.319, 6.108, 5.399], [-2.16, 7.635, 5.399], [-8.638, 6.108, 5.399], [-6.478, 7.635, 5.399], [0.0, 6.108, 5.399], [-2.16, 1.527, 5.399], [2.11, 3.157, 7.458], [-2.145, 9.198, 7.491], [-4.263, 4.548, 7.526], [-4.315, 10.716, 7.559], [-2.098, 2.992, 7.632], [-0.028, 4.664, 7.66], [-4.157, 6.231, 9.536], [-2.022, 7.704, 9.617], [-6.385, 7.694, 9.625], [-4.299, 12.078, 9.805], [2.101, 7.696, 9.926], [-0.014, 5.954, 10.087], [-2.58, 9.648, 11.32], [-5.889, 9.91, 11.317], [-4.373, 4.774, 11.862], [-6.529, 6.489, 11.964], [-1.095, 1.155, 12.255], [-0.92, 4.401, 12.393], [-1.827, 8.007, 13.346], [1.63, 5.34, 13.496], [-5.184, 8.204, 13.452], [-3.353, 2.851, 13.692], [-3.592, 5.986, 14.102], [-7.948, 6.071, 14.18], [0.785, 2.761, 14.246], [-1.797, 10.278, 14.862], [-0.474, 6.583, 15.031], [-4.979, 10.091, 15.279], [2.671, 6.986, 15.303], [-1.654, 3.972, 15.922], [-5.88, 7.072, 15.936], [-3.024, 7.9, 16.412], [1.176, 4.713, 16.586], [-4.208, 4.964, 17.09], [0.176, 1.954, 17.254], [-3.137, 11.04, 17.486], [1.059, 7.926, 17.441], [-5.49, 8.981, 18.18], [-1.266, 5.901, 18.163], [2.932, 5.85, 18.614], [-1.418, 8.864, 18.643], [-3.824, 6.93, 19.407], [0.53, 3.931, 19.476], [-7.083, 6.955, 19.627], [-2.823, 3.852, 19.567], [-3.758, 10.111, 20.369], [0.556, 7.054, 20.314], [-5.29, 4.824, 20.803], [-0.96, 1.802, 20.828], [2.308, 5.032, 21.547], [-2.036, 7.983, 21.519], [-5.296, 7.938, 21.853], [-1.039, 4.909, 21.793], [-7.705, 5.977, 22.53], [-3.431, 2.87, 22.523], [0.801, 2.811, 22.972], [-3.576, 5.783, 23.006], [-1.7, 9.97, 23.726], [2.692, 7.041, 23.808], [-4.915, 10.03, 23.937], [-0.617, 6.925, 23.962], [-5.953, 7.022, 24.729], [-1.615, 4.023, 24.651], [-3.119, 7.818, 25.17], [1.21, 4.906, 25.18]]}}, {"contact_face": "(110)", "contact_strains_percent": [-6.3, -6.3], "area_angstrom2": 79.1, "formula": "As38Hf30In33Sn25", "electron_barrier_eV": -0.56, "hole_barrier_eV": 0.81, "interface_energy_J_per_m2": 0.29, "k_mesh": [4, 4, 1], "largest_force_eV_per_angstrom": 0.115, "relaxation_settled": true, "thickest_mixed_layer_angstrom": 0.7, "contact_atoms": 55, "contact_atoms_over_3.6_angstrom_from_the_semiconductors": 30, "structure_from_the_learned_potential": {"lattice_angstrom": [[4.319, 6.108, 0.0], [-8.638, 6.108, 0.0], [-4.228, 2.868, 39.492]], "species": ["Sn", "Sn", "Hf", "Hf", "Hf", "Hf", "Hf", "Hf", "As", "Hf", "Hf", "Sn", "As", "As", "As", "As", "In", "In", "As", "In", "In", "In", "As", "In", "As", "As", "As", "In", "In", "In", "As", "In", "As", "In", "As", "In", "As", "In", "As", "In", "As", "In", "As", "In", "As", "In", "As", "In", "As", "In", "As", "In", "As", "In", "As", "In", "As", "In", "As", "In", "As", "In", "As", "In", "As", "As", "In", "As", "As", "In", "In", "In", "In", "In", "As", "As", "As", "As", "As", "In", "Hf", "As", "As", "Hf", "Hf", "Hf", "Hf", "Hf", "Sn", "Sn", "Sn", "Sn", "Sn", "Sn", "Sn", "Sn", "Hf", "Hf", "Hf", "Hf", "Hf", "Hf", "Hf", "Hf", "Sn", "Sn", "Sn", "Sn", "Sn", "Sn", "Sn", "Sn", "Hf", "Hf", "Hf", "Hf", "Hf", "Hf", "Hf", "Hf", "Sn", "Sn", "Sn", "Sn", "Sn", "Sn"], "cartesian_positions_angstrom": [[-6.792, 6.947, -15.197], [-2.268, 3.997, -15.215], [2.246, 7.198, -14.746], [-2.184, 10.125, -14.667], [-0.569, 6.13, -13.947], [-5.153, 9.048, -13.822], [0.257, 2.972, -13.834], [-4.306, 6.001, -13.736], [1.856, 4.993, -13.132], [-3.825, 2.738, -12.849], [-4.023, 11.849, -12.709], [-2.542, 8.0, -12.447], [-2.225, 4.896, -12.355], [-5.841, 4.535, -12.061], [-1.298, 1.724, -12.136], [-6.523, 7.658, -12.069], [0.3, 6.358, -11.113], [-3.973, 5.406, -10.277], [-4.455, 10.865, -10.025], [-2.774, 8.889, -9.758], [-6.487, 9.141, -9.776], [-2.446, 2.877, -9.782], [-0.112, 4.368, -9.482], [-4.3, 12.143, -7.645], [-6.482, 7.631, -7.586], [-2.09, 7.66, -7.554], [2.182, 7.589, -7.554], [-4.306, 6.165, -7.513], [0.05, 6.07, -7.501], [-2.16, 9.162, -5.399], [-4.319, 4.581, -5.399], [-6.478, 9.162, -5.399], [-4.319, 10.689, -5.399], [-2.16, 3.054, -5.399], [0.0, 4.581, -5.399], [-4.319, 6.108, -3.239], [-2.16, 7.635, -3.239], [-8.638, 6.108, -3.239], [-6.478, 7.635, -3.239], [0.0, 6.108, -3.239], [-2.16, 1.527, -3.239], [-2.16, 9.162, -1.08], [-4.319, 4.581, -1.08], [-6.478, 9.162, -1.08], [-4.319, 10.689, -1.08], [-2.16, 3.054, -1.08], [0.0, 4.581, -1.08], [-4.319, 6.108, 1.08], [-2.16, 7.635, 1.08], [-8.638, 6.108, 1.08], [-6.478, 7.635, 1.08], [0.0, 6.108, 1.08], [-2.16, 1.527, 1.08], [-2.16, 9.162, 3.239], [-4.319, 4.581, 3.239], [-6.478, 9.162, 3.239], [-4.319, 10.689, 3.239], [-2.16, 3.054, 3.239], [0.0, 4.581, 3.239], [-4.319, 6.108, 5.399], [-2.16, 7.635, 5.399], [-8.638, 6.108, 5.399], [-6.478, 7.635, 5.399], [0.0, 6.108, 5.399], [-2.16, 1.527, 5.399], [-4.325, 4.536, 7.491], [-2.188, 9.181, 7.515], [0.016, 4.528, 7.547], [-4.356, 10.695, 7.555], [-2.151, 3.011, 7.599], [-6.489, 9.099, 7.652], [-4.36, 6.303, 9.42], [0.054, 6.2, 9.555], [0.013, 0.114, 9.595], [-2.147, 7.713, 9.676], [-2.116, 1.66, 10.015], [-6.512, 7.736, 10.162], [-4.622, 4.188, 11.145], [-4.301, 10.251, 11.386], [-0.062, 4.001, 11.715], [-2.145, 8.764, 12.216], [-0.137, 6.876, 12.361], [-4.153, 6.906, 12.467], [2.445, 5.8, 12.394], [-6.811, 5.854, 12.483], [-2.752, 2.778, 12.529], [-6.074, 8.799, 12.916], [-1.987, 5.73, 13.751], [-0.213, 1.703, 13.719], [-4.584, 4.583, 13.999], [1.07, 4.613, 14.725], [-3.497, 7.918, 14.875], [-4.458, 11.053, 14.752], [-0.271, 7.918, 14.992], [-6.385, 6.934, 15.507], [-2.073, 3.658, 15.679], [2.334, 6.943, 16.112], [-2.054, 10.143, 16.132], [-3.884, 5.758, 16.871], [0.447, 2.706, 16.887], [-0.627, 5.83, 16.961], [-5.009, 9.104, 16.996], [0.282, 8.796, 17.824], [-3.971, 11.923, 17.762], [-2.49, 7.987, 18.208], [1.834, 4.955, 18.333], [-1.443, 1.712, 18.966], [-5.721, 4.823, 18.966], [-2.413, 4.812, 19.257], [-6.681, 7.95, 19.261], [-0.098, 6.792, 19.948], [-4.324, 9.95, 19.971], [0.116, 3.868, 20.486], [-4.154, 7.018, 20.398], [-1.745, 8.898, 21.18], [2.504, 5.827, 21.276], [-2.829, 2.748, 21.364], [-7.118, 5.932, 21.341], [-1.827, 5.653, 22.108], [-6.11, 8.825, 22.138], [-4.625, 4.937, 22.549], [-0.323, 1.856, 22.707], [0.701, 4.686, 23.362], [-3.508, 7.774, 23.236], [-0.284, 7.834, 23.571], [-4.515, 11.047, 23.596]]}, "structure_relaxed_in_r2scan": {"lattice_angstrom": [[4.319, 6.108, 0.0], [-8.638, 6.108, 0.0], [-4.171, 2.844, 39.586]], "species": ["Sn", "Sn", "Hf", "Hf", "Hf", "Hf", "Hf", "Hf", "As", "Hf", "Hf", "Sn", "As", "As", "As", "As", "In", "In", "As", "In", "In", "In", "As", "In", "As", "As", "As", "In", "In", "In", "As", "In", "As", "In", "As", "In", "As", "In", "As", "In", "As", "In", "As", "In", "As", "In", "As", "In", "As", "In", "As", "In", "As", "In", "As", "In", "As", "In", "As", "In", "As", "In", "As", "In", "As", "As", "In", "As", "As", "In", "In", "In", "In", "In", "As", "As", "As", "As", "As", "In", "Hf", "As", "As", "Hf", "Hf", "Hf", "Hf", "Hf", "Sn", "Sn", "Sn", "Sn", "Sn", "Sn", "Sn", "Sn", "Hf", "Hf", "Hf", "Hf", "Hf", "Hf", "Hf", "Hf", "Sn", "Sn", "Sn", "Sn", "Sn", "Sn", "Sn", "Sn", "Hf", "Hf", "Hf", "Hf", "Hf", "Hf", "Hf", "Hf", "Sn", "Sn", "Sn", "Sn", "Sn", "Sn"], "cartesian_positions_angstrom": [[-6.805, 6.958, -15.254], [-2.298, 4.08, -15.202], [2.223, 7.287, -14.746], [-2.2, 10.138, -14.74], [-0.541, 6.177, -13.94], [-5.125, 9.024, -13.895], [0.339, 3.012, -13.99], [-4.206, 6.05, -13.918], [1.869, 5.022, -13.161], [-3.793, 2.859, -12.806], [-4.107, 11.889, -12.75], [-2.527, 8.141, -12.473], [-2.317, 5.21, -12.191], [-5.897, 4.822, -12.21], [-1.227, 1.861, -12.227], [-6.502, 7.705, -12.103], [0.318, 6.272, -11.117], [-4.143, 4.989, -10.155], [-4.453, 10.888, -10.008], [-2.721, 8.923, -9.798], [-6.459, 9.116, -9.768], [-2.337, 2.74, -9.851], [-0.107, 4.322, -9.42], [-4.293, 12.132, -7.651], [-6.48, 7.624, -7.557], [-2.123, 7.661, -7.564], [2.184, 7.57, -7.537], [-4.318, 6.137, -7.551], [0.025, 6.083, -7.502], [-2.16, 9.162, -5.399], [-4.319, 4.581, -5.399], [-6.478, 9.162, -5.399], [-4.319, 10.689, -5.399], [-2.16, 3.054, -5.399], [0.0, 4.581, -5.399], [-4.319, 6.108, -3.239], [-2.16, 7.635, -3.239], [-8.638, 6.108, -3.239], [-6.478, 7.635, -3.239], [0.0, 6.108, -3.239], [-2.16, 1.527, -3.239], [-2.16, 9.162, -1.08], [-4.319, 4.581, -1.08], [-6.478, 9.162, -1.08], [-4.319, 10.689, -1.08], [-2.16, 3.054, -1.08], [0.0, 4.581, -1.08], [-4.319, 6.108, 1.08], [-2.16, 7.635, 1.08], [-8.638, 6.108, 1.08], [-6.478, 7.635, 1.08], [0.0, 6.108, 1.08], [-2.16, 1.527, 1.08], [-2.16, 9.162, 3.239], [-4.319, 4.581, 3.239], [-6.478, 9.162, 3.239], [-4.319, 10.689, 3.239], [-2.16, 3.054, 3.239], [0.0, 4.581, 3.239], [-4.319, 6.108, 5.399], [-2.16, 7.635, 5.399], [-8.638, 6.108, 5.399], [-6.478, 7.635, 5.399], [0.0, 6.108, 5.399], [-2.16, 1.527, 5.399], [-4.325, 4.534, 7.471], [-2.187, 9.175, 7.544], [0.003, 4.528, 7.524], [-4.362, 10.688, 7.527], [-2.156, 3.003, 7.628], [-6.504, 9.093, 7.674], [-4.394, 6.274, 9.445], [0.051, 6.168, 9.575], [-0.005, 0.092, 9.59], [-2.16, 7.663, 9.654], [-2.134, 1.661, 10.012], [-6.551, 7.753, 10.115], [-4.648, 4.176, 11.095], [-4.316, 10.246, 11.337], [-0.126, 4.114, 11.813], [-2.157, 8.748, 12.179], [-0.139, 6.89, 12.435], [-4.201, 6.891, 12.492], [2.469, 5.77, 12.433], [-6.825, 5.812, 12.503], [-2.749, 2.801, 12.533], [-6.145, 8.789, 12.882], [-2.043, 5.774, 13.806], [-0.189, 1.692, 13.722], [-4.609, 4.526, 13.963], [1.11, 4.62, 14.795], [-3.516, 7.968, 14.864], [-4.449, 11.061, 14.792], [-0.231, 7.883, 15.016], [-6.376, 6.927, 15.552], [-2.035, 3.67, 15.675], [2.36, 6.964, 16.118], [-2.03, 10.14, 16.137], [-3.86, 5.764, 16.832], [0.464, 2.675, 16.873], [-0.652, 5.85, 17.034], [-5.019, 9.109, 17.026], [0.319, 8.807, 17.852], [-3.962, 11.906, 17.822], [-2.507, 7.988, 18.209], [1.812, 4.955, 18.323], [-1.427, 1.708, 18.991], [-5.701, 4.83, 18.978], [-2.408, 4.838, 19.298], [-6.659, 7.937, 19.268], [-0.077, 6.819, 19.986], [-4.307, 9.966, 20.026], [0.12, 3.868, 20.46], [-4.14, 7.02, 20.441], [-1.723, 8.922, 21.187], [2.528, 5.82, 21.272], [-2.817, 2.763, 21.41], [-7.062, 5.936, 21.408], [-1.812, 5.716, 22.183], [-6.122, 8.828, 22.183], [-4.605, 4.948, 22.6], [-0.32, 1.839, 22.67], [0.712, 4.729, 23.34], [-3.505, 7.842, 23.276], [-0.293, 7.919, 23.677], [-4.463, 11.028, 23.606]]}}], "notes_on_the_results": {"notes": ["in cell 2 the two interfaces together are rich in the semiconductor's anions, as the search could choose among a face's endings and add atoms; a real contact with fewer to draw on could have another barrier", "at electron barriers under 0.11 eV the Fermi level is inside r²SCAN's own conduction band, whose electrons may hold the barrier up", "in 1 of its 2 cells the two crystals have mixed, so the interface isn't abrupt: the barrier there is that of the mixed layer found, and not of the contact's own crystal and face, and the interface energy includes the heat of that reaction, as far as this thin cell and short search let it go", "the search could add or remove atoms at the chemical potentials given, as if from a reservoir, and the interface energy includes what that gained; had the two crystals been their only source, with pure elements left over, the same cells would give 0.66 J/m², or less if those elements reacted in turn"]}, "run_times": ["structure search with the learned potential PET-MAD, 2 runs (126 to 132 atoms): 613 to 827 s each on 16 vCPUs (AMD EPYC).", "r²SCAN relaxation in our DFT code, 2 runs (126 to 132 atoms): 320 to 354 s each on 16 vCPUs (AMD EPYC).", "r²SCAN single point in our DFT code (132 atoms): 532 s on 60 vCPUs (AMD EPYC).", "r²SCAN single point in our DFT code (126 atoms): 166 s on 60 vCPUs (Intel Xeon)."]}